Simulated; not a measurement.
{"formula": "Mg3PN", "space_group": "Pnma", "property": "band gap", "method": {"name": "HSE06, without phonons or spin–orbit coupling, but for the values that name the coupling", "program": "our DFT code", "known_error": "In our tests on 150 semiconductors to which it gave 1 to 4 eV, HSE06 missed the measured gap by 0.3 eV on average, and was up to about 1 eV too narrow in ionic ones."}, "structure": {"cell": {"a": 5.885, "b": 8.312, "c": 5.894}, "sites": [["Mg", "4c", 0.0122, 0.25, 0.0571], ["Mg", "8d", 0.2182, 0.0297, 0.7183], ["P", "4c", 0.4798, 0.25, 0.9976], ["N", "4a", 0, 0, 0]], "relaxed_in": "r²SCAN", "starting_structure": "a calculated one from the Alexandria database"}, "values": {"band_gap_eV": 2.37, "gap_type": "direct", "valence_top_at": "Γ", "conduction_bottom_at": "Γ", "least_direct_gap_eV": 2.37, "band_gap_with_spin_orbit_eV": 2.37}, "ground_state": {"method": "r²SCAN", "program": "our DFT code", "energy_above_hull_meV_per_atom": 0, "band_gap_eV": 2.05, "magnetic_order": "none"}, "notes_on_the_results": {"notes": ["Spin–orbit coupling doesn't change the gap in r²SCAN on this structure, and so is taken not to change HSE06's.", "The remaining notes are on the crystal's structure and ground state.", "Only estimates put some other structures of this formula higher, so one may still be lower. They rest on stored DFT results in ABINIT's r²SCAN and VASP's r²SCAN+rVV10, shifted by a fit to the scale of our DFT code's r²SCAN. Only the shift depends on structures that a learned potential relaxed."]}, "run_times": {"this_property": ["Our DFT code, HSE06 single point (20 atoms, 32 k-points): 20 s on 16 vCPUs (AMD EPYC).", "Our DFT code, r²SCAN+SOC single point with band energies (20 atoms, 36 k-points, with a search for the band edges over many further k-points): 11 s on 16 vCPUs (AMD EPYC).", "Together these used 8.3 vCPU-minutes.", "Of these, the runs added for a study of the band edges with spin–orbit coupling (methods run: r²SCAN+SOC) used 2.9 vCPU-minutes.", "A calculation may also rest on runs that weren't added for it."]}}